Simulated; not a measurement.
{"formula": "AuGaI3Br", "space_group": "P1", "property": "band gap", "method": {"name": "HSE06, without phonons or spin–orbit coupling, but for the values that name the coupling", "program": "dft", "known_error": "In our tests on 31 oxides and halides of Zn, Cd, Ga, In, Ge, Sn or Sb, HSE06's gap was nearly always narrower than the measured one, by 0.55 eV on average."}, "notes": ["HSE06's band edges were sought on its k-mesh, at points where the ground state's bands lie at or near their edges, and where its own levels pointed to a narrower gap. So a place that symmetry doesn't fix is usually taken from those bands, and is only rough.", "The change that spin–orbit coupling makes to the gap is from HSE06 made self-consistent with it.", "Coordinates of k are in the reciprocal axes of the conventional cell."], "caution": "The crystal's structure or ground state is in some doubt; see the notes after the results.", "values": {"band_gap_eV": 3.03, "gap_type": "indirect", "valence_top_at": "near k = (−0.33, 0.29, 0.5)", "conduction_bottom_at": "zone-boundary point k = (0, 0, 0.5)", "least_direct_gap_eV": 3.19, "least_direct_gap_at": "zone-boundary point k = (0, 0, 0.5)", "band_gap_with_spin_orbit_eV": 2.93, "least_direct_gap_with_spin_orbit_eV": 3.11}, "structure": {"cell": {"a": 5.962, "b": 6.471, "c": 7.132, "alpha": 114.3, "beta": 112.38, "gamma": 93.96}, "sites": [["Au", "1a", 0, 0, 0], ["Ga", "1a", 0.8399, 0.3376, 0.6589], ["I", "1a", 0.2497, 0.6884, 0.9258], ["I", "1a", 0.7151, 0.2768, 0.9521], ["I", "1a", 0.9552, 0.9816, 0.435], ["Br", "1a", 0.5184, 0.4459, 0.4433]], "relaxed_in": "r²SCAN+rVV10", "starting_structure": "a calculated one from the Open Quantum Materials Database"}, "ground_state": {"method": "r²SCAN+rVV10", "program": "dft", "energy_above_hull_meV_per_atom": 36, "band_gap_eV": 2.29, "band_gap_with_spin_orbit_eV": 2.2, "magnetic_order": "none"}, "notes_on_the_results": {"notes": ["The remaining notes are on the crystal's structure and ground state.", "The crystal's relaxation moved far from the starting structure."]}, "run_times": {"this_property": ["HSE06 single point with band energies, 2 runs (6 atoms): 18 s (3×3×3 k-mesh, bands at 2 k-points) and 30 s (45 k-points, bands at 7 k-points) on 16 vCPUs (Intel Xeon).", "HSE06+SOC single point with band energies (6 atoms, 3×3×3 k-mesh, bands at 2 k-points): 1.9 min on 16 vCPUs (Intel Xeon).", "Together these used 43 vCPU-minutes."]}}